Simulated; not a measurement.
{"formula": "Cr3Nb6O11", "space_group": "P-3m1", "property": "relaxed structure and formation energy", "method": {"name": "r²SCAN+U (U = 1 eV on Cr)", "program": "dft", "known_error": "On oxides and halides with a U in our tests, it missed measured formation enthalpies by 0.03 eV per atom and volumes by 1% on average. Its competing phases and elements may have used any of our builds. Put on one zero, their energies agreed within 0.13 meV per atom in nine of ten, but about one magnetic run in fifty ended in another state."}, "notes": ["A learned potential took the relaxation's first steps, and DFT finished it. No distortion of lower symmetry was looked for, except any that an order of spins or orbitals brings, so the crystal may be unstable against one.", "The hull is built from a list of measured and predicted phases of these elements, in the same method. Most of those were relaxed by a learned potential and then loosely by DFT, which in a few left the potential's cell as it was.", "The energies of the metals with a U, and of O₂, F₂ and Cl₂, each have a shift that is fitted to measured formation enthalpies.", "The states at the Fermi level are averaged over about 0.1 eV.", "A label such as Cr1 counts that element's sites, in the structure's order.", "The formation energy is relative to Cr's fitted energy, bcc Nb and O₂'s fitted energy.", "Our list of phases has no other structure of this formula, so none was compared.", "r²SCAN+U can choose the wrong magnetic order, or give one to a crystal that really has none."], "caution": "Some of these results are doubtful; see the notes after them.", "structure": {"cell": {"a": 6.118, "c": 7.433}, "sites": [["Cr", "1a", 0, 0, 0], ["Cr", "2d", "1/3", "2/3", 0.0659], ["Nb", "6i", 0.1536, 0.8464, 0.6497], ["O", "2d", "1/3", "2/3", 0.8037], ["O", "3f", 0.5, 0, 0.5], ["O", "6i", 0.1486, 0.8514, 0.1654]], "relaxed_in": "r²SCAN+U (U = 1 eV on Cr)", "before_relaxation": {"source": "a guess, made by putting other elements into another crystal's structure, and relaxing or resizing it with learned potentials", "space_group": "P-3m1", "cell": {"a": 6.125, "c": 7.474}, "sites": [["Cr", "1a", 0, 0, 0], ["Cr", "2d", "1/3", "2/3", 0.0646], ["Nb", "6i", 0.154, 0.846, 0.6508], ["O", "2d", "1/3", "2/3", 0.8032], ["O", "3f", 0.5, 0, 0.5], ["O", "6i", 0.1523, 0.8477, 0.1634]]}}, "values": {"formation_energy_eV_per_atom": -2.314, "energy_above_hull_meV_per_atom": 90, "band_gap_eV": 0.0, "states_at_fermi_level_per_eV_per_atom": 0.22, "unenhanced_sommerfeld_coefficient_mJ_per_K2_per_mol_of_atoms": 0.52, "density_g_per_cm3": 6.13, "volume_Å3_per_atom": 12.05, "magnetic_order": "ferrimagnetic", "kind_of_order_is_decided_in_this_method": false, "net_moment_μB_per_formula_unit": 4.53, "dimensions_of_bonding": 3, "is_polar": false, "nearest_neighbours_Å": {"Cr–O": 1.95, "Nb–O": 2.11}, "neighbours": {"Cr1": "6 O at 2.00 Å [CrO₆ octahedron, angles 86 to 94°]", "Cr2": "4 O (1 at 1.95 and 3 at 2.09 Å) [CrO₄ tetrahedron]", "Nb": "5 O (2 at 2.11, 2 at 2.15 and 1 at 2.22 Å) and 4 Nb (2 at 2.76 and 2 at 2.82 Å) [NbO₅ square pyramid]", "O1": "1 Cr at 1.95 Å and 3 Nb at 2.22 Å", "O2": "4 Nb at 2.15 Å", "O3": "2 Cr at 2.00 and 2.09 Å and 2 Nb at 2.11 Å"}, "shortest_distances_of_other_pairs_Å": {"Cr–Nb": 3.07, "Cr–Cr": 3.57}, "lowest_mixture_of_other_formulas": [{"formula": "NbO2", "space_group": "I4_1/a", "share_of_atoms": 0.6, "formation_energy_eV_per_atom": -2.891, "structure_is_from": "the Materials Project"}, {"formula": "Nb2O3", "space_group": "R-3", "share_of_atoms": 0.25, "formation_energy_eV_per_atom": -2.675, "structure_is_by_analogy": true}, {"formula": "Cr", "share_of_atoms": 0.15}], "energy_above_that_mixture_meV_per_atom": 90}, "notes_on_the_results": {"notes": ["Through its 6 O, Cr1 shares edges with 6 Nb, and corners with 6 Cr (Cr–O–Cr 121°). Through its 4 O, Cr2 shares corners with 3 Cr (Cr–O–Cr 121°) and 9 Nb. Through its 5 O, Nb shares edges with 1 Cr and 2 Nb, and corners with 3 Cr and 6 Nb (Nb–O–Nb 80 to 180°).", "The relaxed crystal is itself among the listed phases, one built by analogy with a form of Mn₃Nb₆O₁₁.", "The lowest calculated mixture of competing phases rests on the fitted energy of Cr, with which that metal's compounds are usually off by 0.1 eV for each of its atoms, and seldom by over 0.3. Alloys and other metal-rich compounds of Cr are left out in r²SCAN+U, and one of them might lower the mixture.", "The magnetic order is undecided, since the lowest states are too close to rank with confidence.", "Occupations of the d shells' natural orbitals, out of 1 for each spin, with U = 1 eV on Cr: Cr1, majority 0.99, 0.98 × 2, 0.29 × 2 and minority 0.24 × 2, 0.12, 0.11 × 2; Cr2, majority 0.98 × 2, 0.94 × 2, 0.28 and minority 0.11, 0.08 × 2, 0.05 × 2.", "The electrons with a U may settle in several states, and this is the lowest that a search found in this cell.", "It has no gap, as the valence and conduction bands overlap, by at least 0.56 eV.", "The crystal comes out as a metal with its U, which suits insulators: a U favours moments, and an order of charges or orbitals that would open a gap can be missed."]}, "run_times": {"relaxation_and_ground_state": ["The learned potential PET-OMat, first guess at the structure, which DFT may not use (20 atoms): 8 s on 4 vCPUs (Intel Xeon).", "r²SCAN+U single point (20 atoms, 36 k-points, spin-polarised): 26 s on 4 vCPUs (AMD EPYC).", "r²SCAN+U search for the lowest filling of the orbitals, 2 runs (20 atoms, 18 k-points, spin-polarised, light settings): 17 s to 8.1 min each on 4 vCPUs.", "r²SCAN+U single point, 8 runs (20 atoms, spin-polarised): from 10 s (18 k-points, light settings) to 2.6 min (36 k-points) on 4 vCPUs, summing to 5.4 min.", "r²SCAN+U single point, 14 runs (spin-polarised): from 9 s (20 atoms, 144 k-points, light settings) to 70 s (40 atoms, 243 k-points) on 16 vCPUs (AMD EPYC), summing to 6.7 min.", "r²SCAN+U relaxation, 3 runs (spin-polarised): from 20 s (20 atoms, 144 k-points, 5 steps) to 53 s (40 atoms, 72 k-points, 5 steps) on 16 vCPUs (AMD EPYC), summing to 1.7 min.", "r²SCAN+U single point with band energies, 4 runs (20 atoms, 486 k-points, spin-polarised): from 20 s (bands at 8 k-points) to 58 s (bands at 396 k-points) on 16 vCPUs (AMD EPYC), summing to 2.4 min.", "Together these used 3.8 vCPU-hours."]}}